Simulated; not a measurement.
{"formula": "Cu2PaF8", "space_group": "Fmm2", "property": "Bader charges", "method": {"name": "r²SCAN+U (U = 3 eV on Cu), with Bader's analysis of the density", "program": "our DFT code", "known_error": "In our tests on over 100 crystals, our DFT code's and VASP's mean charges of an element differed by 0.01 e in the median, and by about 0.3 e at most, in perchlorates, where our DFT code's match a calculation with all the electrons."}, "notes": ["Sites are numbered by element in the order of the structure's list, and are given only where an element's atoms differ by 0.05 e or more.", "A Bader charge is not an oxidation state: in a salt it's usually smaller, and in an alloy it also counts how the atoms share the space.", "Our own script averages the atoms' charges, and gives any maximum of the density on a bond between two like atoms of a non-metal or metalloid to those atoms.", "The values leave out spin–orbit coupling.", "The remaining notes are on the crystal's structure and ground state.", "Few compounds of Pa have been made, so a missing competing phase is likelier than usual.", "In our tests on five chlorides and bromides, the gap in r²SCAN with a U was up to 1.5 eV too narrow. We have tested no fluoride, whose gap may be several eV too narrow.", "r²SCAN+U can choose the wrong magnetic order, or give one to a crystal that really has none.", "With a U, an order of the d orbitals can distort a crystal far more than it really does."], "caution": "The crystal's structure or ground state is in some doubt; see the notes after the results.", "structure": {"cell": {"a": 6.919, "b": 7.538, "c": 10.898}, "sites": [["Cu", "4a", 0, 0, 0], ["Cu", "4a", 0, 0, 0.3578], ["Pa", "4a", 0, 0, 0.6722], ["F", "8c", 0, 0.1803, 0.8285], ["F", "8c", 0, 0.2425, 0.092], ["F", "8d", 0.1965, 0, 0.4886], ["F", "8d", 0.1984, 0, 0.2278]], "relaxed_in": "r²SCAN+U (U = 3 eV on Cu)", "starting_structure": "a calculated one from the Open Quantum Materials Database"}, "values": {"mean_charges_e": {"Cu": 1.19, "Pa": 3.29, "F": -0.71}, "charges_of_unlike_sites_e": {"Cu1": 1.09, "Cu2": 1.3}, "mean_basin_volumes_Å3": {"Cu": 10.5, "Pa": 14.4, "F": 13.3}}, "ground_state": {"method": "r²SCAN+U", "program": "our DFT code", "energy_above_hull_meV_per_atom": 32, "magnetic_order": "ferromagnetic", "kind_of_order_is_decided_in_this_method": false}, "notes_on_the_results": {"notes": ["The remaining notes are on the crystal's structure and ground state.", "The crystal's relaxation began in space group I-4 with 11 atoms in the primitive cell, and didn't keep that symmetry.", "The lowest calculated mixture of competing phases rests on the fitted energy of Cu, with which that metal's compounds are usually off by 0.1 eV for each of its atoms, and seldom by over 0.3. Alloys and other metal-rich compounds of Cu are left out in r²SCAN+U, and one of them might lower the mixture.", "The magnetic order is undecided, since the lowest states are too close to rank with confidence."]}, "run_times": {"this_property": ["Our DFT code, r²SCAN+U single point with Bader charges (22 atoms, 336 k-points, spin-polarised): 4.6 min on 16 vCPUs (Intel Xeon)."]}}